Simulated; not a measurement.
{"formula": "BaPb(SO4)2", "space_group": "Pmc2_1", "property": "relaxed structure and formation energy", "method": {"name": "r²SCAN", "program": "dft", "known_error": "On oxides and halides in our tests, it missed measured formation enthalpies by 0.07 eV per atom and volumes by 1% on average. Its competing phases and elements may have used any of our builds. Put on one zero, their energies agreed within 0.13 meV per atom in nine of ten, but about one magnetic run in fifty ended in another state."}, "notes": ["The values with spin–orbit coupling rest on a further run, with no atom moved. All the others leave it out. In our tests on four compounds of Pb, formation energies lay 0.12 eV per atom below measured enthalpies on average without the coupling, and 0.03 below with it.", "The hull is built from a list of measured and predicted phases of these elements, in the same method. Most of those were relaxed by a learned potential and then loosely by DFT, which in a few left the potential's cell as it was.", "Without spin–orbit coupling, which lowers free atoms of Tl, Pb, Bi and Po, the cohesive energy is too high.", "A label such as S1 counts that element's sites, in the structure's order.", "The formation energy is relative to bcc Ba, fcc Pb, orthorhombic S₈ and O₂ molecules.", "Our list of phases has no other structure of this formula, so none was compared.", "The gap in r²SCAN is typically 20 to 30% too narrow, by our tests.", "With spin–orbit coupling a gap in r²SCAN is usually too narrow, so it needn't be nearer the real one than the gap without."], "structure": {"cell": {"a": 5.452, "b": 7.008, "c": 8.679}, "sites": [["Ba", "2a", 0, 0.0851, 0], ["Pb", "2b", 0.5, 0.4048, 0.358], ["S", "2a", 0, 0.4327, 0.6076], ["S", "2b", 0.5, 0.0607, 0.7426], ["O", "2a", 0, 0.3182, 0.4638], ["O", "2a", 0, 0.3118, 0.7445], ["O", "2b", 0.5, 0.1391, 0.5854], ["O", "2b", 0.5, 0.2108, 0.8623], ["O", "4c", 0.2226, 0.4422, 0.1057], ["O", "4c", 0.2814, 0.0645, 0.264]], "relaxed_in": "r²SCAN", "before_relaxation": {"source": "a calculated one from the Materials Project", "space_group": "Pmc2_1", "cell": {"a": 5.51, "b": 7.157, "c": 8.78}, "sites": [["Ba", "2a", 0, 0.0888, 0], ["Pb", "2b", 0.5, 0.4161, 0.3717], ["S", "2a", 0, 0.4377, 0.6198], ["S", "2b", 0.5, 0.062, 0.7477], ["O", "2a", 0, 0.3005, 0.4922], ["O", "2a", 0, 0.3487, 0.7712], ["O", "2b", 0.5, 0.1509, 0.5954], ["O", "2b", 0.5, 0.2035, 0.8737], ["O", "4c", 0.2228, 0.4404, 0.1045], ["O", "4c", 0.2809, 0.0609, 0.2644]]}}, "values": {"formation_energy_eV_per_atom": -2.015, "energy_above_hull_meV_per_atom": 5, "cohesive_energy_eV_per_atom": 4.81, "band_gap_eV": 5.11, "gap_is_direct": false, "least_direct_gap_eV": 5.18, "density_g_per_cm3": 5.37, "volume_Å3_per_atom": 13.82, "magnetic_order": "none", "formation_energy_with_spin_orbit_eV_per_atom": -1.982, "band_gap_with_spin_orbit_eV": 4.36, "least_direct_gap_with_spin_orbit_eV": 4.43, "dimensions_of_bonding": 3, "is_polar": true, "nearest_neighbours_Å": {"S–O": 1.46, "Pb–O": 2.67, "Ba–O": 2.73}, "neighbours": {"Ba": "12 O at 2.73 to 3.23 Å [1 more O at 3.50 Å]", "Pb": "10 O at 2.67 to 2.94 Å [2 more O at 3.51 Å]", "S1 and S2": "4 O at 1.46 to 1.50 Å", "O1 and O5": "1 S at 1.48 to 1.50 Å, 1 Ba at 2.84 to 2.93 Å and 2 Pb at 2.67 to 2.94 Å", "O2": "1 S at 1.46 Å and 1 Ba at 2.73 Å", "O3 and O4": "1 S at 1.47 to 1.48 Å, 1 Pb at 2.69 to 2.71 Å (S–O–Pb 135 to 159°) and 2 Ba at 3.10 to 3.23 Å", "O6": "1 S at 1.49 Å, 2 Ba at 2.76 and 2.77 Å and 1 Pb at 2.79 Å"}, "shortest_distances_of_other_pairs_Å": {"Ba–S": 3.51}, "lowest_mixture_of_other_formulas": [{"formula": "BaSO4", "space_group": "Pnma", "share_of_atoms": 0.5, "formation_energy_eV_per_atom": -2.453, "structure_is_from": "the Materials Project"}, {"formula": "PbSO4", "space_group": "Pnma", "share_of_atoms": 0.5, "formation_energy_eV_per_atom": -1.587}], "energy_above_that_mixture_meV_per_atom": 5}, "notes_on_the_results": {"notes": ["DFT reaches this structure both by itself and after a learned potential has taken the relaxation's first steps. No distortion of lower symmetry was looked for, except any that an order of spins or orbitals brings, so the crystal may be unstable against one.", "Through its 12 O, Ba shares faces with 2 Pb, edges with 4 Ba, 4 Pb and 5 S, and corners with 2 S. Through its 10 O, Pb shares faces with 2 Ba, edges with 4 Ba, 2 Pb and 3 S, and corners with 2 Pb and 4 S. Through its 4 O, S1 shares edges with 1 Ba and 2 Pb, and corners with 2 Ba and 2 Pb. Through its 4 O, S2 shares edges with 4 Ba and 1 Pb, and corners with 2 Pb.", "No moments survive from a start with parallel spins.", "The band gap is indirect, from the zone-boundary point k = (0.5, 0, 0) to the zone-boundary point k = (0.5, 0.5, 0). The least direct gap lies at the zone-boundary point k = (0.5, 0.5, 0). Here k is in the reciprocal axes of the conventional cell."]}, "run_times": {"relaxation_and_ground_state": ["The learned potential PET-MAD, first guess at the structure, which DFT may not use (24 atoms): 14 s on 4 vCPUs (AMD EPYC).", "r²SCAN single point, 3 runs (24 atoms): from 21 s (36 k-points, spin-polarised) to 23 s (24 k-points) on 4 vCPUs, summing to 66 s.", "r²SCAN relaxation, 3 runs (24 atoms): from 11 s (24 k-points, 8 steps) to 19 s (36 k-points, 8 steps) on 16 vCPUs (Intel Xeon), summing to 46 s.", "r²SCAN relaxation (24 atoms, 24 k-points, 3 steps): 38 s on 4 vCPUs (Intel Xeon).", "r²SCAN single point with band energies (24 atoms, 36 k-points, bands at 57 k-points): 27 s on 16 vCPUs (Intel Xeon).", "r²SCAN single point with band energies, 2 runs (24 atoms, 36 k-points): 40 s (bands at 8 k-points) and 42 s (bands at 18 k-points) on 4 vCPUs (Intel Xeon).", "r²SCAN+SOC single point with band energies, 2 runs (24 atoms, 24 k-points): 29 s (bands at 14 k-points) and 42 s (with a search for the band edges over many further k-points) on 16 vCPUs (Intel Xeon).", "Together these used 52 vCPU-minutes."]}}